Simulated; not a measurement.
{"formula": "Ba2AgZrSe5", "space_group": "Cmc2_1", "property": "electric field gradients and quadrupole couplings", "method": {"name": "r²SCAN+rVV10", "program": "dft", "known_error": "In our tests on 74 crystals, 83 quadrupole couplings of various elements lay typically 10% from the measured ones, and within 25% four times in five, though small ones can be far off."}, "notes": ["The gradients are for atoms at rest. Vzz is the tensor's principal value of largest size. A coupling is the size of eQVzz/h, for the isotope's tabulated quadrupole moment Q (Stone, IAEA, INDC(NDS)-0833, 2021). A site's number counts its element's sites in the structure's order."], "caution": "Some of these results are doubtful; see the notes after them.", "values": {"sites": {"Ag": {"Vzz_1e21_V_per_m2": -4.91, "asymmetry": 0.3}, "Ba1": {"Vzz_1e21_V_per_m2": 4.57, "asymmetry": 0.99, "isotope": "137Ba", "quadrupole_coupling_size_MHz": 26.1, "highest_NQR_line_MHz": 15.0}, "Ba2": {"Vzz_1e21_V_per_m2": -7.19, "asymmetry": 0.5, "Vzz_axis": "at 41° to its shortest bond (to Se)", "isotope": "137Ba", "quadrupole_coupling_size_MHz": 41.0, "highest_NQR_line_MHz": 21.4}, "Zr": {"Vzz_1e21_V_per_m2": -4.77, "asymmetry": 0.41, "isotope": "91Zr", "quadrupole_coupling_size_MHz": 20.3, "highest_NQR_line_MHz": 5.91}, "Se1": {"Vzz_1e21_V_per_m2": 17.6, "asymmetry": 0.54}, "Se2": {"Vzz_1e21_V_per_m2": -2.14, "asymmetry": 0.69}, "Se3": {"Vzz_1e21_V_per_m2": 4.65, "asymmetry": 0.93}, "Se4": {"Vzz_1e21_V_per_m2": -9.05, "asymmetry": 0.61}, "Se5": {"Vzz_1e21_V_per_m2": -18.2, "asymmetry": 0.44}}}, "structure": {"cell": {"a": 4.116, "b": 18.594, "c": 13.094}, "sites": [["Ag", "4a", 0, 0.0466, 0], ["Ba", "4a", 0, 0.3721, 0.1213], ["Ba", "4a", 0, 0.3826, 0.7474], ["Zr", "4a", 0, 0.2969, 0.4252], ["Se", "4a", 0, 0.0046, 0.6779], ["Se", "4a", 0, 0.1557, 0.4318], ["Se", "4a", 0, 0.1958, 0.0663], ["Se", "4a", 0, 0.2071, 0.7879], ["Se", "4a", 0, 0.4455, 0.3877]], "relaxed_in": "r²SCAN+rVV10", "starting_structure": "a calculated one from the Alexandria database"}, "ground_state": {"method": "r²SCAN+rVV10", "program": "dft", "energy_above_hull_meV_per_atom": 78, "magnetic_order": "none"}, "notes_on_the_results": {"notes": ["At Ag, Zr, Se1, Se2, Se3, Se4 and Se5, a coarser mesh of k-points may change the gradient by up to a quarter, or by 0.04 × 10²¹ V/m² where it is small.", "Where the asymmetry is near 1, Vzz's sign and axis say little."]}, "run_times": {"this_property": ["r²SCAN+rVV10 single point with electric field gradients, 2 runs (18 atoms): 56 s (180 k-points) and 80 s (432 k-points) on 16 vCPUs (Intel Xeon)."]}}